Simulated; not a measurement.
{"material": "amorphous Si₁O₀.₈N₀.₈ on Si₃Ge", "family": "amorphous insulators on silicon, germanium and other cubic channels", "design": {"channel": "Si3Ge", "host": "Si", "guest": null, "share": 0.2, "nitrogen": 0.5}, "what": "band alignment of amorphous Si₁O₀.₈N₀.₈ and Si₃Ge(001), as the mean of 10 stacks", "method": "A stack is periodic, with two abrupt interfaces on Si₃Ge(001), and has no native oxide, interlayer, hydrogen or fixed charge. The insulator has just enough extra anions to take the electrons of the faces' cut bonds. The channel is an unstrained, ordered cell of eight atoms, and not a random alloy. The insulator was melted and quenched between the faces by the learned potential PET-MAD, with every mass set to 25 u, under restraints that keep the channel whole, its back bonds free of anions, the anions apart and the film unpolarised. Then r²SCAN relaxed it for up to about eight steps at one k-point, with the channel's inner planes held, and lined up the two sides by the potentials at their atoms. The insulator's edges are medians over 5 cells of the glass alone, which PET-MAD quenched and r²SCAN relaxed. They are from PBE0 with 1/ε∞ of exact exchange, in one snapshot of PET-MAD's zero-point and 300 K vibrations. The channel's edges are HSE06's at r²SCAN's lattice, with the valence edge raised as spin–orbit coupling raises r²SCAN's. The code is our DFT code, but for the channel's lattice and spin–orbit shift and the glass's ε∞, which are VASP's. The optical permittivity is from r²SCAN in VASP.", "check_against_measurements": {"summary": "This method failed its check, against internal photoemission from one group on 12 channels and photoemission from seven groups on silicon. Between channels, a change in the insulator's conduction edge over the channel's valence edge was 0.68 eV off (root mean square), where 0.5 was allowed and predicting no change gives 0.70. A change of insulator was 0.69 eV off for electrons, against 0.64, and 0.87 for holes, against 0.92. Without silica, both were about twice as far off as predicting no change. Against internal photoemission, the conduction edges of insulators other than silica lay 0.5 eV too low on silicon, on average, and 0.5 eV too high on germanium. Barriers for holes were 0.7 eV too high on average, and Al₂O₃'s and HfO₂'s on silicon 0.9 to 2.3 eV too high. Nine of the alloy channels weren't compared, SiGe among them. The channel's gap, which the barrier for electrons subtracts, is unchecked, as are the density, the permittivity and the bonds.", "properties": {}}, "caveats": ["The potential feels no long-range field, and it sets where the ions near the interface end up, and so the interface's dipole. Melting eight pairs again in r²SCAN moved their mean barriers by up to 0.7 eV, and the standard errors leave that out.", "A stack has a gap if r²SCAN gives it over 0.3 eV at its one k-point. The others are averaged in, and the mean is unsound if they are the majority.", "By our own rule, a cell is partly crystallised if its cations' strongest Bragg peak is over half a perfect crystal's. Glassy ones have 0.15 to 0.4 of it, and some lie between.", "The hybrid's gaps of these glasses can miss those of real films by about 2 eV either way. Silica's is 9.9 eV against a measured 8.9 (Afanas'ev and Stesmans, 2000)."], "against_photoemission": "This very pair wasn't compared. In the check's SiO₂ on Si, the insulator's conduction edge over the channel's valence edge is 0.11 eV below the median of 3 series of measurements (whose values span 0.2 eV), and the barrier for holes is 1.13 eV above the median of 5 series of measurements (whose values span 0.5 eV). Nitrogen moves the valence edge, and this design may miss by another amount.", "percent_of_stacks_with_a_gap": 20.0, "channel_gap_ev": 0.915, "values": {"electron_barrier_ev": null, "hole_barrier_ev": null, "insulator_gap_ev": 6.428, "density_g_cm3": 2.489, "optical_permittivity": 2.884}, "standard_errors_of_sampling": {"electron_barrier_ev": 0.292, "hole_barrier_ev": 0.305, "insulator_gap_ev": 0.047, "density_g_cm3": 0.036, "optical_permittivity": 0.039}, "standard_deviation_between_stacks_ev": 0.879, "with_the_glass_edges_from": {"r2scan": {"electron_barrier_ev": null, "hole_barrier_ev": null}, "hse06": {"electron_barrier_ev": null, "hole_barrier_ev": null}, "dielectric_dependent_pbe0_at_rest": {"electron_barrier_ev": null, "hole_barrier_ev": null}}, "partly_crystallised_but_counted_with_the_rest": {"stacks": "0 of 10", "cells_of_the_glass": "0 of 5"}, "definitions": "The barrier for holes is the channel's valence edge less the insulator's, and that for electrons is the insulator's conduction edge less the channel's. By our own rule, the glass's valence edge passes over one filled level for every 20 anions, which in oxides usually puts it 0.2 to 0.7 eV under the highest, and with nitrogen can put it further. Its conduction edge passes over up to as many empty levels that are spread over fewer than ten atoms.", "notes_on_the_results": {"why_null": "Most of this design's stacks have no gap, so charge can cross their interfaces and pin the line-up. The mean barriers are left null, as are those of each stack with no gap."}, "run_times": ["r²SCAN and HSE06 on the channel's crystal in our DFT code (8 atoms): 120 s on 16 vCPUs (Intel Xeon).", "melt, quench and vibrations of the glass with PET-MAD, 6 runs (125 atoms): 1,807 to 3,124 s each on 4 vCPUs (AMD EPYC).", "r²SCAN relaxation of the glass in our DFT code, 5 runs (125 atoms): 89 to 434 s each on 16 vCPUs (AMD EPYC).", "levels of the glass in our DFT code, once with HSE06 and twice with dielectric-dependent PBE0, 5 runs (125 atoms): 281 to 481 s each on 16 vCPUs (AMD EPYC, Intel Xeon).", "r²SCAN relaxation of the glass in our DFT code, with no result: 279 s on 16 vCPUs (AMD EPYC).", "melt and quench of the insulator on the channel with PET-MAD, 10 runs (244 atoms): 1,077 to 2,234 s each on 16 vCPUs (AMD EPYC).", "r²SCAN relaxation of the stack in our DFT code, 10 runs (244 atoms): 136 to 383 s each on 16 vCPUs (Intel Xeon)."]}